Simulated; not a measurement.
{"material": "amorphous Mg₀.₈Al₀.₂O₀.₆₇N₀.₂₉ on GaN", "family": "amorphous insulators on GaN and silicon carbide", "design": {"channel": "GaN", "host": "Mg", "guest": "Al", "share": 0.2, "nitrogen": 0.3}, "what": "one periodic stack of amorphous Mg₀.₈Al₀.₂O₀.₆₇N₀.₂₉ and GaN(0001), with two interfaces", "formula": "Al15Ga120Mg59H18N143O56", "method": "Quenched from the melt with the learned potential PET-MAD, and partly relaxed in r²SCAN with the channel's inner planes held. The barriers use this stack's line-up, HSE06 edges for the channel, and dielectric-dependent PBE0 edges for the vibrating glass. The channel is two mirrored halves, whose backs are capped with hydrogen and face each other across a gap.", "check_against_measurements": {"summary": "Barriers for holes were compared with 18 photoemission values from three groups, mostly of simple oxides on GaN. A change of insulator within one group's values was 0.63 eV off, against 1.03 eV for predicting no change, but among the metal oxides alone it was hardly better than predicting no change. Barriers for electrons failed the same check (1.6 eV off, no better than no change), and oxynitrides, the interface's own dipole and the other properties are unchecked.", "properties": {"barrier for holes": {"bar": "missed, with an error in a change of 0.63 eV, where 0.5 was allowed and predicting no change gives 1.03", "least_change_taken_as_resolved": "0.65 eV"}}, "failed": {"barrier for electrons": "an error in a change of 1.63 eV, against a bar of 0.50 and 1.60 for predicting no change"}}, "known_limit": "Against 12 measured cases on GaN and SiC, ten of this method's conduction edges were within about 0.8 eV, as often high as low. MgO's was about 3 eV too low, and that of an oxide of Al and Ti 1.5 eV too high. So a change in the barrier for electrons between insulators was no better than predicting none.", "caveats": ["By our own rule, a cell is partly crystallised if its cations' strongest Bragg peak is over half a perfect crystal's. Glassy ones have 0.15 to 0.4 of it, and some lie between.", "The hybrid's gaps of these glasses can miss those of real films by about 2 eV either way. Silica's is 9.9 eV against a measured 8.9 (Afanas'ev and Stesmans, 2000), and MgO's barriers on GaN are 2.3 eV for holes and 0.1 for electrons, against a measured 1.2 and 2.8 (Supardan and colleagues, 2019)."], "why_null": "On GaN, this method put the conduction edge about 3 eV too low for MgO, and 1.5 eV too high for an oxide of Al and Ti, so it gives no barrier for electrons for insulators like those.", "against_photoemission": "This very pair wasn't compared. In the check's MgO on GaN, the insulator's conduction edge over the channel's valence edge is 2.91 eV below one group's measured value, and the barrier for holes is 1.12 eV above one group's measured value. Nitrogen moves the valence edge, and this design may miss by another amount.", "quench_ps": 13.8, "partly_crystallised": false, "strongest_bragg_peak_of_the_cations": 0.446, "barriers_ev": {"electrons": null, "holes": 0.316}, "r2scan_gap_at_one_k_point_ev": 1.784, "largest_force_left_ev_angstrom": 0.659, "structure_from_learned_potential": {"lattice_angstrom": [[9.567, 5.524, 0.0], [-9.567, 5.524, 0.0], [0.0, 0.0, 47.725]], "sites_fractional": [["Ga", 0.0064, 0.5022, 0.5892], ["Ga", 0.1625, 0.8365, 0.5886], ["Ga", 0.9992, 0.0064, 0.5892], ["Ga", 0.1698, 0.3364, 0.5902], ["Ga", 0.3334, 0.6706, 0.5854], ["Ga", 0.3212, 0.156, 0.5906], ["Ga", 0.5039, 0.516, 0.5849], ["Ga", 0.6681, 0.8471, 0.5916], ["Ga", 0.4959, 0.9988, 0.589], ["Ga", 0.6686, 0.3334, 0.583], ["Ga", 0.8337, 0.6735, 0.5865], ["Ga", 0.8453, 0.1759, 0.5908], ["N", 0.1651, 0.6721, 0.5743], ["N", 0.3315, 0.9993, 0.5748], ["N", 0.1665, 0.1685, 0.5747], ["N", 0.3329, 0.5027, 0.5734], ["N", 0.5013, 0.8386, 0.5742], ["N", 0.4997, 0.3368, 0.5765], ["N", 0.6712, 0.6795, 0.574], ["N", 0.8347, 0.0064, 0.575], ["N", 0.6674, 0.1658, 0.5759], ["N", 0.8348, 0.5031, 0.5751], ["N", 0.9999, 0.8392, 0.5747], ["N", 0.0051, 0.3387, 0.5739], ["Ga", 0.166, 0.6674, 0.5335], ["Ga", 0.3333, 0.9998, 0.5339], ["Ga", 0.1662, 0.1671, 0.5341], ["Ga", 0.3315, 0.4992, 0.533], ["Ga", 0.5013, 0.8342, 0.5336], ["Ga", 0.4981, 0.3328, 0.5337], ["Ga", 0.6678, 0.6698, 0.5333], ["Ga", 0.8334, 0.0005, 0.5344], ["Ga", 0.6675, 0.1646, 0.5337], ["Ga", 0.8353, 0.5014, 0.5332], ["Ga", 0.0009, 0.8353, 0.5336], ["Ga", 0.0007, 0.3335, 0.5339], ["N", 0.0, 0.5, 0.5201], ["N", 0.1667, 0.8333, 0.5201], ["N", 0.0, 0.0, 0.5201], ["N", 0.1667, 0.3333, 0.5201], ["N", 0.3333, 0.6667, 0.5201], ["N", 0.3333, 0.1667, 0.5201], ["N", 0.5, 0.5, 0.5201], ["N", 0.6667, 0.8333, 0.5201], ["N", 0.5, 0.0, 0.5201], ["N", 0.6667, 0.3333, 0.5201], ["N", 0.8333, 0.6667, 0.5201], ["N", 0.8333, 0.1667, 0.5201], ["Ga", 0.0, 0.5, 0.4791], ["Ga", 0.1667, 0.8333, 0.4791], ["Ga", 0.0, 0.0, 0.4791], ["Ga", 0.1667, 0.3333, 0.4791], ["Ga", 0.3333, 0.6667, 0.4791], ["Ga", 0.3333, 0.1667, 0.4791], ["Ga", 0.5, 0.5, 0.4791], ["Ga", 0.6667, 0.8333, 0.4791], ["Ga", 0.5, 0.0, 0.4791], ["Ga", 0.6667, 0.3333, 0.4791], ["Ga", 0.8333, 0.6667, 0.4791], ["Ga", 0.8333, 0.1667, 0.4791], ["N", 0.1667, 0.6667, 0.4657], ["N", 0.3333, 1.0, 0.4657], ["N", 0.1667, 0.1667, 0.4657], ["N", 0.3333, 0.5, 0.4657], ["N", 0.5, 0.8333, 0.4657], ["N", 0.5, 0.3333, 0.4657], ["N", 0.6667, 0.6667, 0.4657], ["N", 0.8333, 1.0, 0.4657], ["N", 0.6667, 0.1667, 0.4657], ["N", 0.8333, 0.5, 0.4657], ["N", 0.0, 0.8333, 0.4657], ["N", 1.0, 0.3333, 0.4657], ["Ga", 0.1667, 0.6667, 0.4246], ["Ga", 0.3333, 1.0, 0.4246], ["Ga", 0.1667, 0.1667, 0.4246], ["Ga", 0.3333, 0.5, 0.4246], ["Ga", 0.5, 0.8333, 0.4246], ["Ga", 0.5, 0.3333, 0.4246], ["Ga", 0.6667, 0.6667, 0.4246], ["Ga", 0.8333, 1.0, 0.4246], ["Ga", 0.6667, 0.1667, 0.4246], ["Ga", 0.8333, 0.5, 0.4246], ["Ga", 0.0, 0.8333, 0.4246], ["Ga", 1.0, 0.3333, 0.4246], ["N", 0.0, 0.5, 0.4112], ["N", 0.1667, 0.8333, 0.4112], ["N", 0.0, 0.0, 0.4112], ["N", 0.1667, 0.3333, 0.4112], ["N", 0.3333, 0.6667, 0.4112], ["N", 0.3333, 0.1667, 0.4112], ["N", 0.5, 0.5, 0.4112], ["N", 0.6667, 0.8333, 0.4112], ["N", 0.5, 0.0, 0.4112], ["N", 0.6667, 0.3333, 0.4112], ["N", 0.8333, 0.6667, 0.4112], ["N", 0.8333, 0.1667, 0.4112], ["Ga", 0.0, 0.5, 0.3702], ["Ga", 0.1667, 0.8333, 0.3702], ["Ga", 0.0, 0.0, 0.3702], ["Ga", 0.1667, 0.3333, 0.3702], ["Ga", 0.3333, 0.6667, 0.3702], ["Ga", 0.3333, 0.1667, 0.3702], ["Ga", 0.5, 0.5, 0.3702], ["Ga", 0.6667, 0.8333, 0.3702], ["Ga", 0.5, 0.0, 0.3702], ["Ga", 0.6667, 0.3333, 0.3702], ["Ga", 0.8333, 0.6667, 0.3702], ["Ga", 0.8333, 0.1667, 0.3702], ["N", 0.1667, 0.6667, 0.3568], ["N", 0.3333, 1.0, 0.3568], ["N", 0.1667, 0.1667, 0.3568], ["N", 0.3333, 0.5, 0.3568], ["N", 0.5, 0.8333, 0.3568], ["N", 0.5, 0.3333, 0.3568], ["N", 0.6667, 0.6667, 0.3568], ["N", 0.8333, 1.0, 0.3568], ["N", 0.6667, 0.1667, 0.3568], ["N", 0.8333, 0.5, 0.3568], ["N", 0.0, 0.8333, 0.3568], ["N", 1.0, 0.3333, 0.3568], ["H", 0.3333, 1.0, 0.3354], ["H", 0.1667, 0.1667, 0.3354], ["H", 0.3333, 0.5, 0.3354], ["H", 0.5, 0.8333, 0.3354], ["H", 0.6667, 0.6667, 0.3354], ["H", 0.6667, 0.1667, 0.3354], ["H", 0.8333, 0.5, 0.3354], ["H", 0.0, 0.8333, 0.3354], ["H", 1.0, 0.3333, 0.3354], ["Ga", 0.0039, 0.4997, 0.9994], ["Ga", 0.1643, 0.8299, 0.9998], ["Ga", 0.0002, 0.0003, 0.0023], ["Ga", 0.1692, 0.3336, 0.9989], ["Ga", 0.3355, 0.6685, 0.0004], ["Ga", 0.3357, 0.1728, 0.9998], ["Ga", 0.509, 0.5006, 0.0014], ["Ga", 0.6687, 0.8323, 0.0017], ["Ga", 0.4977, 0.0015, 0.9984], ["Ga", 0.665, 0.3284, 0.9979], ["Ga", 0.8328, 0.6622, 0.9991], ["Ga", 0.8297, 0.1618, 0.0014], ["N", 0.1684, 0.666, 0.0134], ["N", 0.3308, 0.0005, 0.0122], ["N", 0.1686, 0.1695, 0.0137], ["N", 0.3373, 0.5009, 0.0123], ["N", 0.501, 0.8356, 0.0129], ["N", 0.5021, 0.333, 0.0142], ["N", 0.6715, 0.6675, 0.0142], ["N", 0.8324, 0.9978, 0.015], ["N", 0.6634, 0.1626, 0.0138], ["N", 0.8357, 0.4978, 0.0125], ["N", 0.9985, 0.8294, 0.0133], ["N", 0.0015, 0.3321, 0.0126], ["Ga", 0.1666, 0.6664, 0.0544], ["Ga", 0.3334, 0.0004, 0.0538], ["Ga", 0.1677, 0.1677, 0.0546], ["Ga", 0.3337, 0.4998, 0.0541], ["Ga", 0.5002, 0.8344, 0.0542], ["Ga", 0.5007, 0.3329, 0.0546], ["Ga", 0.6679, 0.6668, 0.0549], ["Ga", 0.8332, 1.0, 0.0553], ["Ga", 0.6658, 0.1663, 0.0543], ["Ga", 0.8333, 0.4994, 0.0537], ["Ga", 0.9996, 0.8321, 0.0544], ["Ga", 0.0005, 0.3334, 0.0541], ["N", 0.0, 0.5, 0.0678], ["N", 0.1667, 0.8333, 0.0678], ["N", 0.0, 0.0, 0.0678], ["N", 0.1667, 0.3333, 0.0678], ["N", 0.3333, 0.6667, 0.0678], ["N", 0.3333, 0.1667, 0.0678], ["N", 0.5, 0.5, 0.0678], ["N", 0.6667, 0.8333, 0.0678], ["N", 0.5, 0.0, 0.0678], ["N", 0.6667, 0.3333, 0.0678], ["N", 0.8333, 0.6667, 0.0678], ["N", 0.8333, 0.1667, 0.0678], ["Ga", 0.0, 0.5, 0.1088], ["Ga", 0.1667, 0.8333, 0.1088], ["Ga", 0.0, 0.0, 0.1088], ["Ga", 0.1667, 0.3333, 0.1088], ["Ga", 0.3333, 0.6667, 0.1088], ["Ga", 0.3333, 0.1667, 0.1088], ["Ga", 0.5, 0.5, 0.1088], ["Ga", 0.6667, 0.8333, 0.1088], ["Ga", 0.5, 0.0, 0.1088], ["Ga", 0.6667, 0.3333, 0.1088], ["Ga", 0.8333, 0.6667, 0.1088], ["Ga", 0.8333, 0.1667, 0.1088], ["N", 0.1667, 0.6667, 0.1223], ["N", 0.3333, 1.0, 0.1223], ["N", 0.1667, 0.1667, 0.1223], ["N", 0.3333, 0.5, 0.1223], ["N", 0.5, 0.8333, 0.1223], ["N", 0.5, 0.3333, 0.1223], ["N", 0.6667, 0.6667, 0.1223], ["N", 0.8333, 1.0, 0.1223], ["N", 0.6667, 0.1667, 0.1223], ["N", 0.8333, 0.5, 0.1223], ["N", 0.0, 0.8333, 0.1223], ["N", 1.0, 0.3333, 0.1223], ["Ga", 0.1667, 0.6667, 0.1633], ["Ga", 0.3333, 1.0, 0.1633], ["Ga", 0.1667, 0.1667, 0.1633], ["Ga", 0.3333, 0.5, 0.1633], ["Ga", 0.5, 0.8333, 0.1633], ["Ga", 0.5, 0.3333, 0.1633], ["Ga", 0.6667, 0.6667, 0.1633], ["Ga", 0.8333, 1.0, 0.1633], ["Ga", 0.6667, 0.1667, 0.1633], ["Ga", 0.8333, 0.5, 0.1633], ["Ga", 0.0, 0.8333, 0.1633], ["Ga", 1.0, 0.3333, 0.1633], ["N", 0.0, 0.5, 0.1767], ["N", 0.1667, 0.8333, 0.1767], ["N", 0.0, 0.0, 0.1767], ["N", 0.1667, 0.3333, 0.1767], ["N", 0.3333, 0.6667, 0.1767], ["N", 0.3333, 0.1667, 0.1767], ["N", 0.5, 0.5, 0.1767], ["N", 0.6667, 0.8333, 0.1767], ["N", 0.5, 0.0, 0.1767], ["N", 0.6667, 0.3333, 0.1767], ["N", 0.8333, 0.6667, 0.1767], ["N", 0.8333, 0.1667, 0.1767], ["Ga", 0.0, 0.5, 0.2177], ["Ga", 0.1667, 0.8333, 0.2177], ["Ga", 0.0, 0.0, 0.2177], ["Ga", 0.1667, 0.3333, 0.2177], ["Ga", 0.3333, 0.6667, 0.2177], ["Ga", 0.3333, 0.1667, 0.2177], ["Ga", 0.5, 0.5, 0.2177], ["Ga", 0.6667, 0.8333, 0.2177], ["Ga", 0.5, 0.0, 0.2177], ["Ga", 0.6667, 0.3333, 0.2177], ["Ga", 0.8333, 0.6667, 0.2177], ["Ga", 0.8333, 0.1667, 0.2177], ["N", 0.1667, 0.6667, 0.2311], ["N", 0.3333, 1.0, 0.2311], ["N", 0.1667, 0.1667, 0.2311], ["N", 0.3333, 0.5, 0.2311], ["N", 0.5, 0.8333, 0.2311], ["N", 0.5, 0.3333, 0.2311], ["N", 0.6667, 0.6667, 0.2311], ["N", 0.8333, 1.0, 0.2311], ["N", 0.6667, 0.1667, 0.2311], ["N", 0.8333, 0.5, 0.2311], ["N", 0.0, 0.8333, 0.2311], ["N", 1.0, 0.3333, 0.2311], ["H", 0.3333, 1.0, 0.2525], ["H", 0.1667, 0.1667, 0.2525], ["H", 0.3333, 0.5, 0.2525], ["H", 0.5, 0.8333, 0.2525], ["H", 0.6667, 0.6667, 0.2525], ["H", 0.6667, 0.1667, 0.2525], ["H", 0.8333, 0.5, 0.2525], ["H", 0.0, 0.8333, 0.2525], ["H", 1.0, 0.3333, 0.2525], ["Mg", 0.366, 0.5164, 0.9484], ["Al", 0.1944, 0.3069, 0.8618], ["O", 0.2034, 0.0788, 0.7399], ["O", 0.7676, 0.2046, 0.8631], ["N", 0.6608, 0.3183, 0.9596], ["O", 0.0818, 0.8291, 0.8656], ["N", 0.0688, 0.0174, 0.7946], ["Mg", 0.3036, 0.005, 0.9454], ["O", 0.9006, 0.0898, 0.6892], ["Mg", 0.1775, 0.179, 0.6456], ["Mg", 0.9134, 0.9215, 0.7039], ["O", 0.8246, 0.6559, 0.9587], ["Mg", 0.2039, 0.9387, 0.7667], ["O", 0.1795, 0.3434, 0.9587], ["O", 0.6563, 0.3348, 0.6372], ["Mg", 0.0884, 0.442, 0.8131], ["Al", 0.6805, 0.6862, 0.9418], ["N", 0.1751, 0.3456, 0.6294], ["O", 0.2636, 0.7095, 0.8994], ["Mg", 0.2427, 0.1878, 0.8146], ["Mg", 0.6883, 0.8681, 0.7468], ["Al", 0.0869, 0.682, 0.7386], ["O", 0.6979, 0.4763, 0.7626], ["O", 0.099, 0.9615, 0.6846], ["O", 0.4818, 0.9919, 0.9585], ["Mg", 0.6157, 0.7676, 0.6927], ["Al", 0.4172, 0.0247, 0.8384], ["Mg", 0.7733, 0.2111, 0.773], ["O", 0.5151, 0.5217, 0.6244], ["O", 0.341, 0.6716, 0.9608], ["O", 0.518, 0.9439, 0.8488], ["Al", 0.5285, 0.7427, 0.7942], ["Mg", 0.1429, 0.814, 0.6933], ["Mg", 0.7747, 0.6204, 0.7026], ["N", 0.3854, 0.432, 0.8648], ["Mg", 0.0996, 0.6539, 0.8728], ["O", 0.2568, 0.2576, 0.6906], ["O", 0.2921, 0.791, 0.6743], ["Mg", 0.9807, 0.842, 0.6466], ["O", 0.6025, 0.4151, 0.7031], ["Mg", 0.7089, 0.2638, 0.8303], ["O", 0.5495, 0.6901, 0.8273], ["Mg", 0.2099, 0.7253, 0.8004], ["O", 0.8338, 0.6692, 0.6258], ["N", 0.86, 0.1961, 0.6299], ["Al", 0.5415, 0.5214, 0.8866], ["O", 0.5855, 0.1941, 0.7686], ["Mg", 0.3178, 0.5599, 0.8898], ["N", 0.0089, 0.5071, 0.6288], ["O", 0.1563, 0.8199, 0.9604], ["N", 0.8299, 0.8252, 0.9163], ["O", 0.6794, 0.1815, 0.6814], ["O", 0.1528, 0.8403, 0.6287], ["O", 0.6681, 0.8216, 0.9623], ["Mg", 0.6632, 0.3289, 0.7357], ["Mg", 0.2472, 0.5917, 0.6931], ["O", 0.6876, 0.7477, 0.7813], ["O", 0.6883, 0.661, 0.8691], ["N", 0.3057, 0.9389, 0.8077], ["Mg", 0.8382, 0.4727, 0.9455], ["Mg", 0.9978, 0.8501, 0.9429], ["O", 0.3874, 0.0809, 0.6907], ["Mg", 0.6754, 0.1632, 0.6406], ["N", 0.5037, 0.8405, 0.7668], ["Al", 0.0224, 0.3729, 0.75], ["O", 0.532, 0.5152, 0.9621], ["O", 0.4195, 0.516, 0.7427], ["N", 0.5093, 0.6228, 0.9145], ["Mg", 0.9842, 0.0883, 0.8265], ["Mg", 0.4279, 0.9318, 0.7077], ["Mg", 0.8772, 0.5279, 0.7807], ["O", 0.5621, 0.3727, 0.8988], ["Mg", 0.479, 0.8205, 0.6446], ["O", 0.7679, 0.4445, 0.8159], ["O", 0.0196, 0.5035, 0.9594], ["Mg", 0.8449, 0.021, 0.6459], ["Al", 0.0623, 0.0887, 0.7585], ["Mg", 0.0833, 0.2596, 0.7029], ["O", 0.9982, 0.0037, 0.9644], ["Mg", 0.4181, 0.2534, 0.8678], ["O", 0.0035, 0.0105, 0.6288], ["Mg", 0.5007, 0.0032, 0.7848], ["N", 0.4318, 0.6122, 0.6794], ["N", 0.6659, 0.8558, 0.6309], ["Al", 0.0225, 0.3559, 0.6415], ["Mg", 0.5131, 0.3412, 0.943], ["Mg", 0.4392, 0.9003, 0.8874], ["O", 0.9026, 0.9516, 0.7453], ["N", 0.1001, 0.263, 0.7487], ["O", 0.371, 0.0307, 0.875], ["Mg", 0.9862, 0.3091, 0.944], ["Mg", 0.613, 0.5867, 0.7543], ["Mg", 0.3287, 0.9963, 0.6469], ["Mg", 0.6767, 0.6881, 0.641], ["N", 0.8856, 0.5468, 0.8757], ["N", 0.8408, 0.2741, 0.7305], ["Mg", 0.3824, 0.4908, 0.8236], ["Mg", 0.4968, 0.3438, 0.6261], ["O", 0.0705, 0.4063, 0.6791], ["O", 0.7087, 0.1065, 0.8092], ["Mg", 0.8758, 0.7176, 0.8856], ["Mg", 0.6747, 0.1581, 0.9427], ["Mg", 0.8974, 0.8169, 0.7789], ["Al", 0.7661, 0.1237, 0.7037], ["O", 0.5101, 0.2122, 0.8339], ["Mg", 0.3505, 0.518, 0.6415], ["N", 0.0404, 0.7258, 0.7731], ["Mg", 0.5103, 0.8332, 0.944], ["O", 0.9501, 0.3902, 0.7826], ["O", 0.1294, 0.3956, 0.884], ["O", 0.3353, 0.1869, 0.9604], ["O", 0.4011, 0.3562, 0.7967], ["O", 0.8369, 0.3195, 0.9184], ["O", 0.6269, 0.9438, 0.7102], ["N", 0.8049, 0.9473, 0.851], ["O", 0.3307, 0.6704, 0.6239], ["O", 0.3098, 0.5966, 0.7959], ["N", 0.9667, 0.6404, 0.7065], ["O", 0.8024, 0.7776, 0.6743], ["Al", 0.2453, 0.1008, 0.7035], ["Mg", 0.5572, 0.2578, 0.6781], ["Mg", 0.3408, 0.6427, 0.7525], ["Mg", 0.0883, 0.8804, 0.8239], ["O", 0.6016, 0.9408, 0.9104], ["Mg", 0.9819, 0.0141, 0.8927], ["Mg", 0.1829, 0.673, 0.9421], ["O", 0.824, 0.1454, 0.9631], ["Mg", 0.7399, 0.3609, 0.8889], ["O", 0.4931, 0.9982, 0.629], ["Mg", 0.5712, 0.3405, 0.7934], ["Al", 0.7294, 0.7588, 0.8372], ["Mg", 0.8383, 0.9935, 0.943], ["Mg", 0.1499, 0.1565, 0.9419], ["Mg", 0.9279, 0.2643, 0.8892], ["O", 0.0674, 0.6053, 0.8297], ["Mg", 0.6726, 0.8207, 0.8922], ["Mg", 0.8351, 0.5022, 0.6362], ["O", 0.9745, 0.1529, 0.9165], ["Mg", 0.1765, 0.6837, 0.6395], ["N", 0.3347, 0.163, 0.6299], ["Mg", 0.9517, 0.4504, 0.7029], ["N", 0.1783, 0.1251, 0.8606], ["O", 0.8716, 0.73, 0.8248], ["O", 0.2472, 0.8489, 0.7304], ["Al", 0.8885, 0.5792, 0.8379], ["Mg", 0.2907, 0.3688, 0.7659], ["N", 0.1434, 0.5487, 0.7341], ["Al", 0.7026, 0.0358, 0.8443], ["O", 0.6942, 0.7172, 0.7237], ["Mg", 0.4316, 0.4547, 0.7031], ["Al", 0.1974, 0.9919, 0.8816], ["N", 0.1357, 0.3017, 0.8255], ["N", 0.1562, 0.0021, 0.9173]]}, "structure_after_r2scan": {"lattice_angstrom": [[9.567, 5.524, 0.0], [-9.567, 5.524, 0.0], [0.0, 0.0, 47.725]], "sites_fractional": [["Ga", 0.0059, 0.503, 0.5892], ["Ga", 0.1671, 0.8383, 0.5873], ["Ga", 0.0031, 0.011, 0.5888], ["Ga", 0.1707, 0.3401, 0.5902], ["Ga", 0.3387, 0.6742, 0.5863], ["Ga", 0.3297, 0.1644, 0.5911], ["Ga", 0.5051, 0.5164, 0.5855], ["Ga", 0.6726, 0.8466, 0.5905], ["Ga", 0.5006, 0.0026, 0.5883], ["Ga", 0.6747, 0.34, 0.586], ["Ga", 0.8369, 0.6745, 0.5869], ["Ga", 0.8448, 0.1765, 0.5895], ["N", 0.1695, 0.6732, 0.5745], ["N", 0.3354, 0.0041, 0.575], ["N", 0.1714, 0.1725, 0.5752], ["N", 0.3356, 0.5063, 0.5738], ["N", 0.5049, 0.8412, 0.5741], ["N", 0.5024, 0.3396, 0.5765], ["N", 0.6735, 0.6786, 0.5741], ["N", 0.8385, 0.008, 0.5745], ["N", 0.6691, 0.1699, 0.5754], ["N", 0.839, 0.5077, 0.5745], ["N", 0.0029, 0.8421, 0.575], ["N", 0.0067, 0.3408, 0.5737], ["Ga", 0.1666, 0.6669, 0.5336], ["Ga", 0.334, 0.0009, 0.5339], ["Ga", 0.1672, 0.1678, 0.5343], ["Ga", 0.3321, 0.4998, 0.5333], ["Ga", 0.5014, 0.8346, 0.5336], ["Ga", 0.4992, 0.3333, 0.5342], ["Ga", 0.668, 0.6693, 0.5334], ["Ga", 0.8339, 0.001, 0.5341], ["Ga", 0.6675, 0.1662, 0.5339], ["Ga", 0.8351, 0.5014, 0.5335], ["Ga", 0.0005, 0.8353, 0.5337], ["Ga", 0.001, 0.334, 0.5338], ["N", 0.0, 0.5, 0.5201], ["N", 0.1667, 0.8333, 0.5201], ["N", 0.0, 0.0, 0.5201], ["N", 0.1667, 0.3333, 0.5201], ["N", 0.3333, 0.6667, 0.5201], ["N", 0.3333, 0.1667, 0.5201], ["N", 0.5, 0.5, 0.5201], ["N", 0.6667, 0.8333, 0.5201], ["N", 0.5, 0.0, 0.5201], ["N", 0.6667, 0.3333, 0.5201], ["N", 0.8333, 0.6667, 0.5201], ["N", 0.8333, 0.1667, 0.5201], ["Ga", 0.0, 0.5, 0.4791], ["Ga", 0.1667, 0.8333, 0.4791], ["Ga", 0.0, 0.0, 0.4791], ["Ga", 0.1667, 0.3333, 0.4791], ["Ga", 0.3333, 0.6667, 0.4791], ["Ga", 0.3333, 0.1667, 0.4791], ["Ga", 0.5, 0.5, 0.4791], ["Ga", 0.6667, 0.8333, 0.4791], ["Ga", 0.5, 0.0, 0.4791], ["Ga", 0.6667, 0.3333, 0.4791], ["Ga", 0.8333, 0.6667, 0.4791], ["Ga", 0.8333, 0.1667, 0.4791], ["N", 0.1667, 0.6667, 0.4657], ["N", 0.3333, 1.0, 0.4657], ["N", 0.1667, 0.1667, 0.4657], ["N", 0.3333, 0.5, 0.4657], ["N", 0.5, 0.8333, 0.4657], ["N", 0.5, 0.3333, 0.4657], ["N", 0.6667, 0.6667, 0.4657], ["N", 0.8333, 1.0, 0.4657], ["N", 0.6667, 0.1667, 0.4657], ["N", 0.8333, 0.5, 0.4657], ["N", 0.0, 0.8333, 0.4657], ["N", 1.0, 0.3333, 0.4657], ["Ga", 0.1667, 0.6667, 0.4246], ["Ga", 0.3333, 1.0, 0.4246], ["Ga", 0.1667, 0.1667, 0.4246], ["Ga", 0.3333, 0.5, 0.4246], ["Ga", 0.5, 0.8333, 0.4246], ["Ga", 0.5, 0.3333, 0.4246], ["Ga", 0.6667, 0.6667, 0.4246], ["Ga", 0.8333, 1.0, 0.4246], ["Ga", 0.6667, 0.1667, 0.4246], ["Ga", 0.8333, 0.5, 0.4246], ["Ga", 0.0, 0.8333, 0.4246], ["Ga", 1.0, 0.3333, 0.4246], ["N", 0.0, 0.5, 0.4112], ["N", 0.1667, 0.8333, 0.4112], ["N", 0.0, 0.0, 0.4112], ["N", 0.1667, 0.3333, 0.4112], ["N", 0.3333, 0.6667, 0.4112], ["N", 0.3333, 0.1667, 0.4112], ["N", 0.5, 0.5, 0.4112], ["N", 0.6667, 0.8333, 0.4112], ["N", 0.5, 0.0, 0.4112], ["N", 0.6667, 0.3333, 0.4112], ["N", 0.8333, 0.6667, 0.4112], ["N", 0.8333, 0.1667, 0.4112], ["Ga", 0.0, 0.5, 0.3702], ["Ga", 0.1667, 0.8333, 0.3702], ["Ga", 0.0, 0.0, 0.3702], ["Ga", 0.1667, 0.3333, 0.3702], ["Ga", 0.3333, 0.6667, 0.3702], ["Ga", 0.3333, 0.1667, 0.3702], ["Ga", 0.5, 0.5, 0.3702], ["Ga", 0.6667, 0.8333, 0.3702], ["Ga", 0.5, 0.0, 0.3702], ["Ga", 0.6667, 0.3333, 0.3702], ["Ga", 0.8333, 0.6667, 0.3702], ["Ga", 0.8333, 0.1667, 0.3702], ["N", 0.1667, 0.6667, 0.3568], ["N", 0.3333, 1.0, 0.3568], ["N", 0.1667, 0.1667, 0.3568], ["N", 0.3333, 0.5, 0.3568], ["N", 0.5, 0.8333, 0.3568], ["N", 0.5, 0.3333, 0.3568], ["N", 0.6667, 0.6667, 0.3568], ["N", 0.8333, 1.0, 0.3568], ["N", 0.6667, 0.1667, 0.3568], ["N", 0.8333, 0.5, 0.3568], ["N", 0.0, 0.8333, 0.3568], ["N", 1.0, 0.3333, 0.3568], ["H", 0.3333, 1.0, 0.3354], ["H", 0.1667, 0.1667, 0.3354], ["H", 0.3333, 0.5, 0.3354], ["H", 0.5, 0.8333, 0.3354], ["H", 0.6667, 0.6667, 0.3354], ["H", 0.6667, 0.1667, 0.3354], ["H", 0.8333, 0.5, 0.3354], ["H", 0.0, 0.8333, 0.3354], ["H", 1.0, 0.3333, 0.3354], ["Ga", 0.9996, 0.4928, 0.9986], ["Ga", 0.1614, 0.8228, 0.9998], ["Ga", 0.9972, 0.9931, 0.0014], ["Ga", 0.1646, 0.3257, 0.9982], ["Ga", 0.3323, 0.6623, 1.0], ["Ga", 0.3327, 0.1672, 0.9997], ["Ga", 0.5063, 0.4958, 0.0014], ["Ga", 0.6654, 0.8261, 0.001], ["Ga", 0.4961, 0.996, 0.9987], ["Ga", 0.6629, 0.3263, 0.9979], ["Ga", 0.8313, 0.6574, 0.9989], ["Ga", 0.8278, 0.1552, 0.0013], ["N", 0.1652, 0.6588, 0.0132], ["N", 0.3288, 0.9951, 0.0121], ["N", 0.1646, 0.1629, 0.0134], ["N", 0.3334, 0.4943, 0.0119], ["N", 0.4984, 0.8298, 0.0127], ["N", 0.4989, 0.3283, 0.0143], ["N", 0.6694, 0.663, 0.0141], ["N", 0.83, 0.9912, 0.0146], ["N", 0.6623, 0.159, 0.0135], ["N", 0.8342, 0.4938, 0.0126], ["N", 0.997, 0.8246, 0.0133], ["N", 0.9988, 0.3265, 0.0123], ["Ga", 0.166, 0.6654, 0.0542], ["Ga", 0.333, 0.9997, 0.0537], ["Ga", 0.1669, 0.1669, 0.0542], ["Ga", 0.333, 0.4989, 0.0538], ["Ga", 0.5, 0.8337, 0.0541], ["Ga", 0.5003, 0.3324, 0.0545], ["Ga", 0.6678, 0.6665, 0.0547], ["Ga", 0.8329, 0.999, 0.0549], ["Ga", 0.6656, 0.166, 0.0541], ["Ga", 0.8334, 0.4991, 0.0536], ["Ga", 0.9992, 0.8316, 0.0542], ["Ga", 0.0003, 0.333, 0.0538], ["N", 0.0, 0.5, 0.0678], ["N", 0.1667, 0.8333, 0.0678], ["N", 0.0, 0.0, 0.0678], ["N", 0.1667, 0.3333, 0.0678], ["N", 0.3333, 0.6667, 0.0678], ["N", 0.3333, 0.1667, 0.0678], ["N", 0.5, 0.5, 0.0678], ["N", 0.6667, 0.8333, 0.0678], ["N", 0.5, 0.0, 0.0678], ["N", 0.6667, 0.3333, 0.0678], ["N", 0.8333, 0.6667, 0.0678], ["N", 0.8333, 0.1667, 0.0678], ["Ga", 0.0, 0.5, 0.1088], ["Ga", 0.1667, 0.8333, 0.1088], ["Ga", 0.0, 0.0, 0.1088], ["Ga", 0.1667, 0.3333, 0.1088], ["Ga", 0.3333, 0.6667, 0.1088], ["Ga", 0.3333, 0.1667, 0.1088], ["Ga", 0.5, 0.5, 0.1088], ["Ga", 0.6667, 0.8333, 0.1088], ["Ga", 0.5, 0.0, 0.1088], ["Ga", 0.6667, 0.3333, 0.1088], ["Ga", 0.8333, 0.6667, 0.1088], ["Ga", 0.8333, 0.1667, 0.1088], ["N", 0.1667, 0.6667, 0.1223], ["N", 0.3333, 1.0, 0.1223], ["N", 0.1667, 0.1667, 0.1223], ["N", 0.3333, 0.5, 0.1223], ["N", 0.5, 0.8333, 0.1223], ["N", 0.5, 0.3333, 0.1223], ["N", 0.6667, 0.6667, 0.1223], ["N", 0.8333, 1.0, 0.1223], ["N", 0.6667, 0.1667, 0.1223], ["N", 0.8333, 0.5, 0.1223], ["N", 0.0, 0.8333, 0.1223], ["N", 1.0, 0.3333, 0.1223], ["Ga", 0.1667, 0.6667, 0.1633], ["Ga", 0.3333, 1.0, 0.1633], ["Ga", 0.1667, 0.1667, 0.1633], ["Ga", 0.3333, 0.5, 0.1633], ["Ga", 0.5, 0.8333, 0.1633], ["Ga", 0.5, 0.3333, 0.1633], ["Ga", 0.6667, 0.6667, 0.1633], ["Ga", 0.8333, 1.0, 0.1633], ["Ga", 0.6667, 0.1667, 0.1633], ["Ga", 0.8333, 0.5, 0.1633], ["Ga", 0.0, 0.8333, 0.1633], ["Ga", 1.0, 0.3333, 0.1633], ["N", 0.0, 0.5, 0.1767], ["N", 0.1667, 0.8333, 0.1767], ["N", 0.0, 0.0, 0.1767], ["N", 0.1667, 0.3333, 0.1767], ["N", 0.3333, 0.6667, 0.1767], ["N", 0.3333, 0.1667, 0.1767], ["N", 0.5, 0.5, 0.1767], ["N", 0.6667, 0.8333, 0.1767], ["N", 0.5, 0.0, 0.1767], ["N", 0.6667, 0.3333, 0.1767], ["N", 0.8333, 0.6667, 0.1767], ["N", 0.8333, 0.1667, 0.1767], ["Ga", 0.0, 0.5, 0.2177], ["Ga", 0.1667, 0.8333, 0.2177], ["Ga", 0.0, 0.0, 0.2177], ["Ga", 0.1667, 0.3333, 0.2177], ["Ga", 0.3333, 0.6667, 0.2177], ["Ga", 0.3333, 0.1667, 0.2177], ["Ga", 0.5, 0.5, 0.2177], ["Ga", 0.6667, 0.8333, 0.2177], ["Ga", 0.5, 0.0, 0.2177], ["Ga", 0.6667, 0.3333, 0.2177], ["Ga", 0.8333, 0.6667, 0.2177], ["Ga", 0.8333, 0.1667, 0.2177], ["N", 0.1667, 0.6667, 0.2311], ["N", 0.3333, 1.0, 0.2311], ["N", 0.1667, 0.1667, 0.2311], ["N", 0.3333, 0.5, 0.2311], ["N", 0.5, 0.8333, 0.2311], ["N", 0.5, 0.3333, 0.2311], ["N", 0.6667, 0.6667, 0.2311], ["N", 0.8333, 1.0, 0.2311], ["N", 0.6667, 0.1667, 0.2311], ["N", 0.8333, 0.5, 0.2311], ["N", 0.0, 0.8333, 0.2311], ["N", 1.0, 0.3333, 0.2311], ["H", 0.3333, 1.0, 0.2525], ["H", 0.1667, 0.1667, 0.2525], ["H", 0.3333, 0.5, 0.2525], ["H", 0.5, 0.8333, 0.2525], ["H", 0.6667, 0.6667, 0.2525], ["H", 0.6667, 0.1667, 0.2525], ["H", 0.8333, 0.5, 0.2525], ["H", 0.0, 0.8333, 0.2525], ["H", 1.0, 0.3333, 0.2525], ["Mg", 0.3554, 0.5001, 0.9477], ["Al", 0.1568, 0.2565, 0.8615], ["O", 0.1696, 0.0492, 0.7413], ["O", 0.7297, 0.1551, 0.8652], ["N", 0.6561, 0.3165, 0.9596], ["O", 0.0384, 0.7877, 0.8696], ["N", 0.0136, 0.9726, 0.7942], ["Mg", 0.3014, 0.9932, 0.946], ["O", 0.8541, 0.0514, 0.6882], ["Mg", 0.1819, 0.1887, 0.6464], ["Mg", 0.8659, 0.8835, 0.7018], ["O", 0.8205, 0.648, 0.9591], ["Mg", 0.1469, 0.89, 0.7677], ["O", 0.1683, 0.326, 0.9578], ["O", 0.6748, 0.3489, 0.6271], ["Mg", 0.0591, 0.4106, 0.8124], ["Al", 0.6712, 0.6671, 0.9422], ["N", 0.1742, 0.3503, 0.6293], ["O", 0.2329, 0.6673, 0.8983], ["Mg", 0.1873, 0.1371, 0.8148], ["Mg", 0.6587, 0.8058, 0.7561], ["Al", 0.0373, 0.6275, 0.7394], ["O", 0.6506, 0.4237, 0.7662], ["O", 0.0508, 0.9117, 0.6851], ["O", 0.4835, 0.9857, 0.9586], ["Mg", 0.5587, 0.7169, 0.6984], ["Al", 0.3832, 0.981, 0.834], ["Mg", 0.7385, 0.1531, 0.7734], ["O", 0.5147, 0.5254, 0.6253], ["O", 0.3347, 0.6598, 0.9603], ["O", 0.4864, 0.8994, 0.8427], ["Al", 0.4499, 0.7062, 0.8008], ["Mg", 0.0756, 0.7521, 0.6941], ["Mg", 0.7186, 0.5733, 0.7087], ["N", 0.3493, 0.372, 0.8637], ["Mg", 0.0643, 0.6148, 0.874], ["O", 0.2097, 0.2074, 0.6908], ["O", 0.2269, 0.7317, 0.6778], ["Mg", 0.0008, 0.8519, 0.643], ["O", 0.5507, 0.3635, 0.7073], ["Mg", 0.6916, 0.2196, 0.8302], ["O", 0.4893, 0.636, 0.8296], ["Mg", 0.1461, 0.6893, 0.8022], ["O", 0.8422, 0.6787, 0.627], ["N", 0.8556, 0.1932, 0.6284], ["Al", 0.5072, 0.4705, 0.8848], ["O", 0.5545, 0.1428, 0.7712], ["Mg", 0.2888, 0.5154, 0.8887], ["N", 0.009, 0.5059, 0.6288], ["O", 0.1536, 0.8059, 0.9607], ["N", 0.8053, 0.7938, 0.9149], ["O", 0.6763, 0.1964, 0.6795], ["O", 0.1613, 0.8404, 0.6273], ["O", 0.6569, 0.8072, 0.9614], ["Mg", 0.6266, 0.2837, 0.7391], ["Mg", 0.1924, 0.542, 0.6944], ["O", 0.6639, 0.7028, 0.7908], ["O", 0.6494, 0.6089, 0.8664], ["N", 0.27, 0.9029, 0.8036], ["Mg", 0.8324, 0.4607, 0.9427], ["Mg", 0.9909, 0.8333, 0.9412], ["O", 0.3431, 0.0343, 0.6902], ["Mg", 0.6768, 0.1761, 0.6388], ["N", 0.4735, 0.7927, 0.7674], ["Al", 0.9785, 0.3283, 0.7496], ["O", 0.5266, 0.5072, 0.9623], ["O", 0.3659, 0.4488, 0.7469], ["N", 0.4787, 0.5744, 0.9123], ["Mg", 0.9173, 0.0717, 0.8179], ["Mg", 0.3602, 0.8675, 0.7055], ["Mg", 0.8332, 0.4746, 0.7824], ["O", 0.5312, 0.325, 0.8981], ["Mg", 0.5041, 0.8405, 0.644], ["O", 0.735, 0.4002, 0.8184], ["O", 0.0102, 0.4877, 0.9586], ["Mg", 0.8427, 0.0224, 0.6448], ["Al", 0.0051, 0.0346, 0.7579], ["Mg", 0.0369, 0.2155, 0.703], ["O", 0.9894, 0.9863, 0.9634], ["Mg", 0.3905, 0.2037, 0.8664], ["O", 0.0098, 0.0178, 0.6288], ["Mg", 0.4303, 0.9437, 0.7762], ["N", 0.3794, 0.5616, 0.6842], ["N", 0.6758, 0.8543, 0.6294], ["Al", 0.0143, 0.3493, 0.6412], ["Mg", 0.5017, 0.3282, 0.9423], ["Mg", 0.4009, 0.8506, 0.8831], ["O", 0.8565, 0.8957, 0.7431], ["N", 0.0462, 0.209, 0.7482], ["O", 0.3312, 0.9782, 0.8704], ["Mg", 0.977, 0.2899, 0.9424], ["Mg", 0.5553, 0.5274, 0.7625], ["Mg", 0.3255, 0.9939, 0.6454], ["Mg", 0.6786, 0.6876, 0.6422], ["N", 0.8518, 0.5049, 0.8779], ["N", 0.7912, 0.2224, 0.7309], ["Mg", 0.3346, 0.4312, 0.8229], ["Mg", 0.5046, 0.3521, 0.6283], ["O", 0.0243, 0.3624, 0.6795], ["O", 0.7361, 0.0799, 0.812], ["Mg", 0.8352, 0.6747, 0.8849], ["Mg", 0.6707, 0.1553, 0.9458], ["Mg", 0.8643, 0.7569, 0.784], ["Al", 0.7172, 0.0853, 0.7014], ["O", 0.4889, 0.1671, 0.833], ["Mg", 0.3481, 0.5209, 0.6433], ["N", 0.9898, 0.6719, 0.7735], ["Mg", 0.5006, 0.8235, 0.9431], ["O", 0.9099, 0.3434, 0.7827], ["O", 0.1015, 0.354, 0.8839], ["O", 0.3287, 0.1753, 0.9607], ["O", 0.3543, 0.2932, 0.7962], ["O", 0.8196, 0.2908, 0.9187], ["O", 0.5615, 0.9118, 0.6994], ["N", 0.7693, 0.894, 0.8509], ["O", 0.3458, 0.6844, 0.6252], ["O", 0.2608, 0.5735, 0.7986], ["N", 0.9063, 0.5775, 0.708], ["O", 0.7323, 0.7198, 0.6808], ["Al", 0.1987, 0.051, 0.7039], ["Mg", 0.5095, 0.2125, 0.6828], ["Mg", 0.2942, 0.5782, 0.7548], ["Mg", 0.0147, 0.8726, 0.8337], ["O", 0.5591, 0.8844, 0.9053], ["Mg", 0.93, 0.9715, 0.8869], ["Mg", 0.174, 0.6559, 0.9414], ["O", 0.8181, 0.1296, 0.9631], ["Mg", 0.7067, 0.3159, 0.8895], ["O", 0.4958, 0.0034, 0.629], ["Mg", 0.5288, 0.2817, 0.7966], ["Al", 0.6807, 0.7054, 0.8328], ["Mg", 0.8285, 0.9724, 0.9422], ["Mg", 0.1403, 0.136, 0.9398], ["Mg", 0.9007, 0.2304, 0.8888], ["O", 0.0288, 0.5602, 0.832], ["Mg", 0.6334, 0.7654, 0.8901], ["Mg", 0.8442, 0.5135, 0.6396], ["O", 0.9506, 0.1168, 0.9142], ["Mg", 0.1795, 0.6791, 0.6392], ["N", 0.3424, 0.1701, 0.6317], ["Mg", 0.8778, 0.383, 0.7001], ["N", 0.1299, 0.0681, 0.859], ["O", 0.8413, 0.6866, 0.8267], ["O", 0.1896, 0.8056, 0.731], ["Al", 0.8542, 0.5363, 0.8398], ["Mg", 0.2459, 0.27, 0.761], ["N", 0.1037, 0.5039, 0.7355], ["Al", 0.6732, 0.9885, 0.8461], ["O", 0.623, 0.6532, 0.731], ["Mg", 0.3899, 0.4127, 0.7066], ["Al", 0.1671, 0.9529, 0.8824], ["N", 0.1006, 0.2647, 0.8254], ["N", 0.1594, 0.986, 0.9183]]}, "definitions": "The barrier for holes is the channel's valence edge less the insulator's, and that for electrons is the insulator's conduction edge less the channel's. By our own rule, the glass's valence edge passes over one filled level for every 20 anions, which in oxides usually puts it 0.2 to 0.7 eV under the highest, and with nitrogen can put it further. Its conduction edge passes over up to as many empty levels that are spread over fewer than ten atoms.", "run_times": ["r²SCAN and HSE06 on the channel's crystal (4 atoms): 11 s on 16 vCPUs (Intel Xeon).", "melt, quench and vibrations of the glass with PET-MAD, 6 runs (137 atoms): 3,003 to 3,242 s each on 4 vCPUs (AMD EPYC).", "r²SCAN relaxation of the glass in the DFT code, 6 runs (137 atoms): 147 to 644 s each on 16 vCPUs (Intel Xeon).", "levels of the glass in the DFT code, once with HSE06 and twice with dielectric-dependent PBE0, 6 runs (137 atoms): 400 to 563 s each on 16 vCPUs (Intel Xeon).", "melt and quench of the insulator on the channel with PET-MAD, 10 runs (321 atoms): 620 to 3,644 s each on 16 vCPUs (AMD EPYC, Intel Xeon).", "r²SCAN relaxation of the stack in the DFT code, 10 runs (411 atoms): 409 to 1,240 s each on 16 vCPUs (Intel Xeon)."]}